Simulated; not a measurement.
{"formula": "PrNdCl6", "space_group": "P-6", "property": "refractive index and optical absorption", "method": {"name": "r²SCAN+rVV10 by independent particles, moved to HSE06's gap, without excitons, local fields, phonons or spin–orbit coupling", "program": "our DFT code", "known_error": "We have no test with 4f electrons held in the core, and in our tests on 54 other crystals with direct gaps over 1.2 eV, it missed the refractive index measured below the gap by 3% on average."}, "notes": ["The 4f electrons of Pr and Nd are held in the core, so every transition from or to them is missing, and the real crystal can absorb light below these onsets.", "The onsets rest on HSE06's gap, which is too narrow in such halides, and leave out excitons, which lower a real edge and so take back part of that error. In our tests on five, that gap lay from 1.5 eV under the measured edge of absorption to 0.3 above it.", "The remaining notes are on the crystal's structure and ground state.", "Pr and Nd are calculated as trivalent, with their 4f electrons held in the core, so those moments and levels are left out. Their PAW files are pslibrary's, regenerated with an added f projector that was set by agreement with VASP.", "The gap in r²SCAN+rVV10 is usually too narrow, but the 4f levels that are left out, above all Pr's and Tb's, can really lie inside a wide gap, and make the real one narrower still."], "structure": {"cell": {"a": 7.404, "c": 4.279}, "sites": [["Pr", "1a", 0, 0, 0], ["Nd", "1d", "1/3", "2/3", 0.5], ["Cl", "3j", 0.054, 0.4204, 0], ["Cl", "3k", 0.2818, 0.2495, 0.5]], "relaxed_in": "r²SCAN+rVV10", "starting_structure": "a calculated one from the Open Quantum Materials Database"}, "values": {"refractive_index_at_long_wavelengths": 1.92, "electronic_permittivity": 3.69, "refractive_index_at_589_nm": 1.96, "refractive_index_at_589_nm_by_polarisation": {"across c": 1.95, "along c": 1.99}, "birefringence_at_long_wavelengths": 0.037, "birefringence_at_589_nm": 0.039, "abbe_number": 36, "onset_of_direct_absorption_at_1_per_μm_eV": 5.95, "onset_above_band_gap_eV": 0.32, "onset_of_direct_absorption_at_10_per_μm_eV": 6.21, "direct_absorption_at_589_nm_per_μm": 0, "efficiency_of_an_ideal_solar_cell_0.5_μm_thick_by_direct_absorption_percent": 0.0}, "ground_state": {"method": "r²SCAN+rVV10", "program": "our DFT code", "energy_above_hull_meV_per_atom": 1, "magnetic_order_without_4f_moments": "none"}, "notes_on_the_results": {"notes": ["Every transition is moved up by 0.81 eV, which makes the least direct gap 5.64 eV, as in HSE06. That is also its band gap, to within 0.02 eV.", "The transition across r²SCAN+rVV10's least direct gap, at Γ, is forbidden or nearly so: its Kane energy 2|p|²/m is under 0.01 eV. The first transition at that point whose mean Kane energy is 1 eV or more lies 0.84 eV higher.", "Direct absorption that is under 1 per μm, but can still matter in a thick piece, begins at the least direct gap of 5.64 eV.", "Some polarisation reaches 1 per μm at 5.89 eV, and at 6.10 eV all of them do, a spread of 0.21 eV. By axis, it is first reached at 5.89 eV across c and 6.10 eV along c.", "Up to 13 eV, the mean ε₂, smoothed by 0.1 eV, has peaks of 7.9 at 8.2 eV and 1.5 at 10.9 eV."]}, "run_times": {"this_property": ["Our DFT code, HSE06 single point with band energies (8 atoms, 45 k-points, bands at 5 k-points): 79 s on 16 vCPUs (Intel Xeon).", "Our DFT code, r²SCAN+rVV10 single point with independent-particle optics (8 atoms, 112 k-points, 80 bands, k·p interpolation between the k-points): 45 s on 4 vCPUs (Intel Xeon).", "Our DFT code, r²SCAN+rVV10 single point with independent-particle optics (8 atoms, 112 k-points, 1 k-point for the optics, 32 empty bands): 26 s on 4 vCPUs (Intel Xeon).", "Together these used 26 vCPU-minutes."]}}